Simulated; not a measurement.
{"formula": "LaEu2B2N4", "space_group": "Immm", "property": "magnetic ground state among collinear orders", "method": {"name": "r²SCAN", "program": "dft", "known_error": "On compounds whose moments are Eu's in our tests, it told rightly whether a magnet has a net moment or is an antiferromagnet in 40 of 65, gave a net moment to 25 of the 51 antiferromagnets, and gave moments to all 6 that have no magnetic order. Its competing phases and elements may have used any of our builds. Put on one zero, their energies agreed within 0.13 meV per atom in nine of ten, but about one magnetic run in fifty ended in another state."}, "notes": ["The moments are spins alone, and a site's is that within a sphere whose radius is about 0.4 of its atom's shortest bond.", "r²SCAN can make the volume of a compound of divalent Eu 5% too small.", "r²SCAN can choose the wrong magnetic order in a metal."], "caution": "Some of these results are doubtful; see the notes after them.", "structure": {"cell": {"a": 3.594, "b": 6.323, "c": 10.835}, "sites": [["La", "2a", 0, 0, 0], ["Eu", "4j", 0.5, 0, 0.2992], ["B", "4h", 0, 0.154, 0.5], ["N", "8l", 0, 0.253, 0.3813]], "relaxed_in": "r²SCAN", "starting_structure": "a calculated one, made by putting other elements into a structure from the Materials Project or the Crystallography Open Database and relaxing it with the learned potential PET-OMat"}, "values": {"magnetic_order": "antiferromagnetic", "kind_of_order_is_decided_in_this_method": true, "net_moment_μB_per_formula_unit": 0.0, "site_moments_μB": {"Eu": [6.41, -6.41], "N": [0.05, -0.05]}, "list_of_orders": [{"order": "the ground state's order (spins opposed in none of the Eu–Eu pairs at 3.59 Å, none at 3.79 Å and all at 4.33 Å)", "energy_meV_per_magnetic_atom": -0.6}, {"order": "parallel spins", "energy_meV_per_magnetic_atom": 0}, {"order": "spins opposed in none of the Eu–Eu pairs at 3.59 Å, 1/4 at 3.79 Å and all at 4.33 Å", "energy_meV_per_magnetic_atom": 1.2}, {"order": "spins opposed in none of the Eu–Eu pairs at 3.59 Å, half at 3.79 Å and none at 4.33 Å", "energy_meV_per_magnetic_atom": 10.1}, {"order": "spins opposed in all of the Eu–Eu pairs at 3.59 Å, half at 3.79 Å and all at 4.33 Å", "energy_meV_per_magnetic_atom": 29}]}, "ground_state": {"method": "r²SCAN", "program": "dft", "energy_above_hull_meV_per_atom": 27}, "notes_on_the_results": {"notes": ["By their coarse meshes of k-points, the list's energies can be several meV off.", "Spins are parallel out to 3.79 Å, and opposed in all of the Eu–Eu pairs at 4.35 Å and in all at 5.64 Å. The spins form (001) layers 1.1 to 4.4 Å apart, two up and two down.", "This is the lowest state found from 11 collinear starts. The list's distances and energies, per Eu, are from rougher runs with fewer k-points, on the structure relaxed from parallel spins. With the two compared states relaxed and with the full k-points, this state lies 4.8 meV per Eu below parallel spins. The list leaves out further states, from +11.4 up.", "r²SCAN puts europium's filled 4f states too high, which often closes a gap. In that functional the crystal's electrons nearly fill whole bands, so the real one may well be a semiconductor."]}}